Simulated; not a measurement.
{"formula": "Ba3V2O8", "space_group": "R-3m", "property": "a calculation that gave no result", "of": "the paramagnet's gap, local moments and mass enhancement, from its d electrons' repulsion", "method": {"name": "DFT+DMFT, starting from the crystal as relaxed in r²SCAN", "program": "Quantum ESPRESSO 7.5", "settings": {"double_counting": "following", "kelvin": 600, "anion_u": true}, "in_general": "Dynamical mean-field theory solves open d shells' density–density repulsion by quantum Monte Carlo, without magnetic order, spin–orbit coupling or correlations between atoms. It starts from DFT, with a fixed U lowering anions' p levels. U is from linear response (±0.5 eV), and J 70% of the atom's. Gaps are mostly within 1 eV of measurement (Fe₂O₃'s is nearly doubled), γ within about threefold. Some Mott insulators stay metallic. Its bands are r²SCAN's, or PBEsol's if that loop fails, lets a d count run away or loses a high spin. In our tests its gaps on r²SCAN's and PBEsol's bands differed by up to about 0.8 eV, either way. On r²SCAN's its γ was lower in 9 of 10 metals, typically by 15%, and so further below measurement in 8. On r²SCAN's bands over a third of the high-spin oxides of Mn, Fe and Co didn't settle, and so got no values. On PBEsol's, the fluoride MnF₂'s gap is 2 to 4 eV too narrow. Quantum ESPRESSO gives the bands and U. TRIQS gives the orbitals and lattice sums, and w2dynamics the Monte Carlo, which TRIQS repeats. Our own scripts run the loop, fit the self-energy, and derive gaps, masses and γ."}, "notes": ["Its times may leave out other runs that it had begun."], "structure": {"cell": {"a": 5.79, "c": 21.344}, "sites": [["Ba", "3a", 0, 0, 0], ["Ba", "6c", 0, 0, 0.2051], ["V", "6c", 0, 0, 0.4072], ["O", "6c", 0, 0, 0.3276], ["O", "18h", 0.161, 0.839, 0.5657]], "relaxed_in": "r²SCAN", "starting_structure": "a measured one from the Crystallography Open Database"}, "notes_on_the_results": {"notes": ["In PBEsol without spin, the d shell of V has under 0.25 states in the nearest 1.5 eV of the filled bands or of the empty ones. That is this method's cut-off, so it finds no open shell to correlate."]}, "run_times": {"this_calculation": ["Quantum ESPRESSO, PBEsol ground state with its orbital projections (13 atoms): 31 s on 16 vCPUs (Intel Xeon)."]}}